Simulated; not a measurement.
{"formula": "K2Pb(BO3)2", "space_group": "R-3m", "property": "relaxed structure and formation energy", "method": {"name": "r²SCAN", "program": "dft", "known_error": "On oxides and halides in our tests, it missed measured formation enthalpies by 0.07 eV per atom and volumes by 1% on average. Its competing phases and elements may have used any of our builds. Put on one zero, their energies agreed within 0.13 meV per atom in nine of ten, but about one magnetic run in fifty ended in another state."}, "notes": ["A learned potential took the relaxation's first steps, and DFT finished it. No distortion of lower symmetry was looked for, except any that an order of spins or orbitals brings, so the crystal may be unstable against one.", "The values with spin–orbit coupling rest on a further run, with no atom moved. All the others leave it out. In our tests on four compounds of Pb, formation energies lay 0.12 eV per atom below measured enthalpies on average without the coupling, and 0.03 below with it.", "The hull is built from a list of measured and predicted phases of these elements, in the same method. Most of those were relaxed by a learned potential and then loosely by DFT, which in a few left the potential's cell as it was.", "Without spin–orbit coupling, which lowers free atoms of Tl, Pb, Bi and Po, the cohesive energy is too high.", "The formation energy is relative to bcc K, fcc Pb, α-rhombohedral B and O₂ molecules.", "Our list of phases has no other structure of this formula, so none was compared."], "values": {"formation_energy_eV_per_atom": -2.028, "energy_above_hull_meV_per_atom": 35, "cohesive_energy_eV_per_atom": 5.11, "band_gap_eV": 0.93, "gap_is_direct": true, "least_direct_gap_eV": 0.93, "density_g_per_cm3": 4.61, "volume_Å3_per_atom": 13.21, "magnetic_order": "none", "formation_energy_with_spin_orbit_eV_per_atom": -2.003, "band_gap_with_spin_orbit_eV": 0.96, "least_direct_gap_with_spin_orbit_eV": 0.96, "dimensions_of_bonding": 3, "is_polar": false, "nearest_neighbours_Å": {"B–O": 1.38, "Pb–O": 2.15, "K–O": 2.81}, "neighbours": {"K": "9 O (6 at 2.81 and 3 at 2.90 Å)", "Pb": "6 O at 2.15 Å [PbO₆ octahedron, angles 85 to 95°]", "B": "3 O at 1.38 Å", "O": "1 B at 1.38 Å, 1 Pb at 2.15 Å (B–O–Pb 138°) and 3 K (2 at 2.81 and 1 at 2.90 Å)"}, "shortest_distances_of_other_pairs_Å": {"K–B": 3.22, "K–K": 3.37, "K–Pb": 3.7}, "lowest_mixture_of_other_formulas": [{"formula": "K2B4O7", "space_group": "P-1", "share_of_atoms": 0.394, "formation_energy_eV_per_atom": -2.569, "structure_is_from": "the Materials Project"}, {"formula": "K2Pb3O7", "space_group": "Pnma", "share_of_atoms": 0.364, "formation_energy_eV_per_atom": -1.245, "structure_is_by_analogy": true}, {"formula": "KBO2", "space_group": "R-3c", "share_of_atoms": 0.242, "formation_energy_eV_per_atom": -2.467, "structure_is_from": "the Materials Project"}], "energy_above_that_mixture_meV_per_atom": 35}, "structure": {"cell": {"a": 5.296, "c": 17.942}, "sites": [["K", "6c", 0, 0, 0.2064], ["Pb", "3a", 0, 0, 0], ["B", "6c", 0, 0, 0.4039], ["O", "18h", 0.1502, 0.8498, 0.5918]], "relaxed_in": "r²SCAN", "before_relaxation": {"source": "a calculated one, made by putting other elements into a structure from the Materials Project or the Crystallography Open Database and relaxing it with the learned potential PET-OMat", "space_group": "R-3m", "cell": {"a": 5.362, "c": 18.301}, "sites": [["K", "6c", 0, 0, 0.2065], ["Pb", "3a", 0, 0, 0], ["B", "6c", 0, 0, 0.4037], ["O", "18h", 0.1496, 0.8504, 0.5914]]}}, "notes_on_the_results": {"notes": ["Through its 6 O, Pb shares corners with 6 B. Through its 3 O, B shares corners with 3 Pb. That count leaves out K.", "No moments survive from a start with parallel spins.", "The band gap is direct, at Γ.", "At its size, the gap in r²SCAN is typically 20 to 40% too narrow, by our tests, and can be under half the real one."]}, "run_times": {"relaxation_and_ground_state": ["The learned potential PET-MAD, first guess at the structure, which DFT may not use (11 atoms): 15 s on 4 vCPUs (AMD EPYC).", "r²SCAN single point, 3 runs (11 atoms): from 9 s (108 k-points) to 15 s (108 k-points, spin-polarised) on 4 vCPUs (Intel Xeon), summing to 36 s.", "r²SCAN relaxation (11 atoms, 196 k-points, 6 steps): 21 s on 4 vCPUs (Intel Xeon).", "r²SCAN single point with band energies, 2 runs (11 atoms, 196 k-points): 13 s (bands at 3 k-points) and 26 s (bands at 94 k-points) on 4 vCPUs (Intel Xeon).", "r²SCAN+SOC single point with band energies (11 atoms, 108 k-points, bands at 6 k-points): 16 s on 16 vCPUs (Intel Xeon).", "Together these used 12 vCPU-minutes."]}}